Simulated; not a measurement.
{"formula": "PtAsSe4", "space_group": "C2/m", "property": "one free layer's structure and bands, and the energy to peel it off the crystal", "method": {"name": "r²SCAN+rVV10", "program": "dft", "known_error": "In our tests its exfoliation energies lay within the wide scatter of measurements for three crystals and 35% under the one measurement for a fourth, and of gapless layers only graphene has been compared, whose work function it put 0.3 eV too low."}, "notes": ["The layer's values leave out spin–orbit coupling.", "The shortest contact between the crystal's layers is Se–Se.", "The layer was relaxed with about 14 Å of vacuum between its images, keeping its symmetry, and wasn't tested for distortions or unstable vibrations. Its cell is converged to about 0.3% by its stress, with any steps made between relaxations in fixed cells.", "The space group and the ground state are the bulk crystal's, as are the sizes of the errors in the later notes, though their warnings about the method hold for the layer too."], "caution": "Some of these results are doubtful; see the notes after them.", "values": {"exfoliation_energy_meV_per_Å2": 21.4, "exfoliation_energy_meV_per_atom": 82, "exfoliation_energy_from_a_better_stacking_meV_per_Å2": 22.7, "layer_band_gap_eV": 0.0, "layer_states_at_fermi_level_per_eV_per_atom": 0.47, "layer_work_function_eV": 5.16, "layer_magnetic_order": "none", "layer_thickness_between_outermost_nuclei_Å": 2.98, "layer_strain_when_freed_percent": {"least": -1.5, "greatest": 0.0}, "layer_spacing_in_the_crystal_Å": 5.77, "shortest_contact_between_layers_Å": 3.47}, "structure": {"free_layer": {"layer_group_in_its_standard_setting": "p2/m11", "cell": {"a": 3.636, "b": 6.253, "gamma": 90.0}, "columns": ["element", "x", "y", "height_Å"], "atoms": [["Pt", 0.0, 0.0, 0.0], ["As", 0.5, 0.5, 0.0], ["Se", 0.0, 0.3214, -1.492], ["Se", 0.5, 0.8466, -1.427], ["Se", 0.5, 0.1534, 1.427], ["Se", 0.0, 0.6786, 1.492]], "relaxed_in": "r²SCAN+rVV10"}, "bulk_crystal": {"cell": {"a": 13.074, "b": 3.637, "c": 6.346, "beta": 118.1}, "sites": [["Pt", "2a", 0, 0, 0], ["As", "2d", 0, 0.5, 0.5], ["Se", "4i", 0.1293, 0, 0.8052], ["Se", "4i", 0.3772, 0, 0.7237]], "relaxed_in": "r²SCAN+rVV10", "starting_structure": "a calculated one from the Alexandria database"}}, "ground_state": {"method": "r²SCAN+rVV10", "program": "dft", "energy_above_hull_meV_per_atom": 48, "magnetic_order": "none"}, "notes_on_the_results": {"notes": ["By an estimate from runs of rigid layers, the crystal would gain 1.3 meV/Å² by sliding its layers to another stacking."]}, "run_times": {"this_property": ["r²SCAN+rVV10 single point, 12 runs (6 atoms): from 11 s (135 k-points, spin-polarised, cell with vacuum) to 68 s (1,620 k-points) on 16 vCPUs, summing to 5.7 min.", "r²SCAN+rVV10 single point, 2 runs (6 atoms, 135 k-points, cell with vacuum): 18 to 27 s each on 4 vCPUs (Intel Xeon).", "r²SCAN+rVV10 relaxation in a fixed cell, 4 runs (6 atoms, 135 k-points, cell with vacuum): from 9 s to 14 s (both of those: 5 steps) on 16 vCPUs, summing to 45 s.", "r²SCAN+rVV10 single point with band energies (6 atoms, 135 k-points, bands at 168 k-points, cell with vacuum): 13 s on 16 vCPUs (Intel Xeon).", "Together these used 1.8 vCPU-hours."]}}